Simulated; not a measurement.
{"formula": "CuAs2O4", "space_group": "P4_2/mbc", "property": "Raman spectrum", "method": {"name": "harmonic modes at Γ, from force constants by displacements in r²SCAN, and Raman tensors by perturbation theory in PBEsol, with Placzek's formula for a powder's areas at 532 nm and 300 K, off resonance", "program": "The DFT code, with our own scripts for the modes, their symmetries and their areas", "known_error": "In our tests on 11 magnets with a gap, ten of them with a U, half of 62 measured Raman lines were met within 1.2%, and nine in ten within 3.8%."}, "notes": ["Strongest means of largest area. Widths aren't calculated, and a narrow line may stand taller.", "At third order the DFT code takes a magnet only in a GGA without a U, whose gap is usually far too narrow, and the response may then be several times too large. So the lines' areas, the permittivity and any longitudinal frequency are unsettled, and nothing that rests on them counts as a value.", "Only a few kinds of bond are examined in naming a mode's motion, so it may also stretch others.", "Scattering by magnons is left out.", "The remaining notes are on the crystal's structure and ground state.", "r²SCAN can choose the wrong magnetic order, or give one to a crystal that really has none."], "caution": "Some of these results are doubtful; see the notes after them.", "structure": {"cell": {"a": 8.683, "c": 5.543}, "sites": [["Cu", "4d", 0, 0.5, 0.25], ["As", "8h", 0.1587, 0.2035, 0], ["O", "8g", 0.2047, 0.7047, 0.25], ["O", "8h", 0.1222, 0.4039, 0]], "relaxed_in": "r²SCAN", "starting_structure": "a measured one from the Crystallography Open Database"}, "values": {"lines_allowed_by_symmetry": 26, "strongest_line_cm-1": null, "strongest_line_percent_of_area": null, "strongest_line_efficiency_1e-9_per_cm_per_sr": null, "total_efficiency_1e-9_per_cm_per_sr": null, "lines": [{"frequency_cm-1": 32, "symmetry": "B1g", "area_percent_of_strongest": null, "kinetic_energy_and_motion": "As 72%, O 28%"}, {"frequency_cm-1": 50, "symmetry": "Eg", "area_percent_of_strongest": null, "kinetic_energy_and_motion": "As 65%, O 22%"}, {"frequency_cm-1": 102, "symmetry": "Eg", "area_percent_of_strongest": null, "kinetic_energy_and_motion": "Cu 81%"}, {"frequency_cm-1": 122, "symmetry": "Eg", "area_percent_of_strongest": null, "kinetic_energy_and_motion": "O 88%"}, {"frequency_cm-1": 132, "symmetry": "A1g", "area_percent_of_strongest": null, "kinetic_energy_and_motion": "As 73%, O 27%"}, {"frequency_cm-1": 134, "symmetry": "B1g", "area_percent_of_strongest": null, "kinetic_energy_and_motion": "As 71%, O 29%"}, {"frequency_cm-1": 135, "symmetry": "B2g", "area_percent_of_strongest": null, "kinetic_energy_and_motion": "As 70%, O 30%"}, {"frequency_cm-1": 184, "symmetry": "A1g", "area_percent_of_strongest": null, "kinetic_energy_and_motion": "As 55%, O 45%"}, {"frequency_cm-1": 190, "symmetry": "Eg", "area_percent_of_strongest": null, "kinetic_energy_and_motion": "Cu 62%, As 19%, O 19%"}, {"frequency_cm-1": 201, "symmetry": "B2g", "area_percent_of_strongest": null, "kinetic_energy_and_motion": "As 64%, O 36%"}, {"frequency_cm-1": 235, "symmetry": "B1g", "area_percent_of_strongest": null, "kinetic_energy_and_motion": "O 55%, Cu 32%"}, {"frequency_cm-1": 270, "symmetry": "Eg", "area_percent_of_strongest": null, "kinetic_energy_and_motion": "As 55%, Cu 31%"}, {"frequency_cm-1": 305, "symmetry": "B1g", "area_percent_of_strongest": null, "kinetic_energy_and_motion": "O 59%, Cu 29%"}, {"frequency_cm-1": 374, "symmetry": "A1g", "area_percent_of_strongest": null, "kinetic_energy_and_motion": "O 56%, As 44%"}, {"frequency_cm-1": 397, "symmetry": "B2g", "area_percent_of_strongest": null, "kinetic_energy_and_motion": "O 62%, As 38%"}, {"frequency_cm-1": 401, "symmetry": "Eg", "area_percent_of_strongest": null, "kinetic_energy_and_motion": "O 98%"}, {"frequency_cm-1": 422, "symmetry": "B1g", "area_percent_of_strongest": null, "kinetic_energy_and_motion": "O 46%, Cu 37%, As 17%"}, {"frequency_cm-1": 444, "symmetry": "Eg", "area_percent_of_strongest": null, "kinetic_energy_and_motion": "O 74%, As 24%; stretches As–O"}, {"frequency_cm-1": 487, "symmetry": "Eg", "area_percent_of_strongest": null, "kinetic_energy_and_motion": "O 86%; stretches As–O"}, {"frequency_cm-1": 491, "symmetry": "A1g", "area_percent_of_strongest": null, "kinetic_energy_and_motion": "O 80%, As 20%"}, {"frequency_cm-1": 531, "symmetry": "B2g", "area_percent_of_strongest": null, "kinetic_energy_and_motion": "O 82%, As 18%"}, {"frequency_cm-1": 566, "symmetry": "Eg", "area_percent_of_strongest": null, "kinetic_energy_and_motion": "O 93%"}, {"frequency_cm-1": 641, "symmetry": "B1g", "area_percent_of_strongest": null, "kinetic_energy_and_motion": "O 92%; stretches As–O"}, {"frequency_cm-1": 753, "symmetry": "B1g", "area_percent_of_strongest": null, "kinetic_energy_and_motion": "O 91%; stretches As–O"}, {"frequency_cm-1": 762, "symmetry": "A1g", "area_percent_of_strongest": null, "kinetic_energy_and_motion": "O 91%; stretches As–O"}, {"frequency_cm-1": 784, "symmetry": "B2g", "area_percent_of_strongest": null, "kinetic_energy_and_motion": "O 90%; stretches As–O"}], "optical_modes_by_where_symmetry_allows_them": {"Raman": "5A1g + 7B1g + 5B2g + 9Eg", "infrared": "4A2u + 12Eu", "neither Raman nor infrared": "3A1u + 7A2g + 5B1u + 3B2u"}, "mean_electronic_permittivity_in_PBEsol": null}, "measured": ["The measured highest Raman-active phonon that isn't an LO mode is 810 cm⁻¹, a fitted shoulder of a band at 780 cm⁻¹, by Raman spectroscopy, on small, aggregated crystals (Bahfenne et al., American Mineralogist, 2011).", "A measured frequency includes anharmonicity, which a harmonic one leaves out, and a mode that the measurement doesn't see can lie higher."], "ground_state": {"method": "r²SCAN", "program": "dft", "energy_above_hull_meV_per_atom": 0, "magnetic_order": "ferromagnetic"}, "notes_on_the_results": {"notes": ["Its lines under 50 cm⁻¹ aren't counted among the strongest, in the shares or in the efficiencies. They lie close to the laser's own line, and their areas go nearly as the inverse square of an unsure frequency. As calculated, and in percent of the strongest line above 50 cm⁻¹, those areas are 2 at 32 and under 1 at 50 cm⁻¹.", "By the unsettled areas, the line of largest area above 50 cm⁻¹, at 784 cm⁻¹ and of symmetry B2g, has an efficiency of 5136 × 10⁻⁹ per cm and steradian, and 26% of the area of all the lines above 50 cm⁻¹. Together, they have 19590 × 10⁻⁹ per cm and steradian.", "The line at 531 cm⁻¹ is 73% as strong as the strongest, so the calculation's error could make them change places.", "In the vibration at 784 cm⁻¹, with the largest move of an atom taken as 0.1 Å, the first-order changes of length include −0.11 to +0.11 Å for As–O (1.77 to 1.82 Å long, and changing most at 1.77) and −0.06 to +0.06 Å for Cu–O (1.93 Å long).", "For the three strongest lines above 50 cm⁻¹ by the unsettled areas, the sites with at least 15% of the kinetic energy are: O2 (89%) in the B2g line at 784 cm⁻¹; O1 (79%) and As (18%) in the B2g line at 531 cm⁻¹; O2 (54%) and As (44%) in the A1g line at 374 cm⁻¹. An element's sites are numbered in the structure's order.", "With a least direct gap of only 1.07 eV in PBEsol, the Raman strengths are rough, and in our test a gap of 1.2 eV gave ZnO the wrong strongest line. They grow fast as a gap narrows, so any error in the gap shows in them, and a laser of 2.33 eV that is near the real gap, or above it, gives other strengths, by resonance.", "A separate calculation of its harmonic spectrum, by frozen waves, found no imaginary mode at its own wavevectors.", "The remaining notes are on the crystal's structure and ground state.", "Without a U, the gap in r²SCAN of a compound with moments on an open d shell can be several times too narrow."]}, "run_times": {"this_property": ["r²SCAN finite-difference Γ-point phonons with their ground state (28 atoms, 45 k-points, spin-polarised): 12 min on 16 vCPUs (Intel Xeon).", "PBEsol single point (28 atoms, 24 k-points, spin-polarised): 29 s on 4 vCPUs (Intel Xeon).", "PBEsol DFPT Raman tensors and χ⁽²⁾ with their ground state (28 atoms, 36 k-points, 96-point k-mesh for the field's response in a reduced basis, spin-polarised): 24 min on 16 vCPUs (AMD EPYC).", "PBEsol single point (28 atoms, 90 k-points, spin-polarised): 37 s on 4 vCPUs (AMD EPYC).", "PBEsol single point with band energies, 2 runs (28 atoms, 90 k-points, spin-polarised): 17 s (bands at 12 k-points) and 31 s (bands at 54 k-points) on 16 vCPUs (AMD EPYC).", "Together these used 9.8 vCPU-hours."]}}